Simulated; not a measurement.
{"material": "YIrGe2", "space_group": "Immm (71)", "method": "Plane-wave PAW DFT in our DFT code, on a perfect, fully ordered crystal, which may really be disordered, or stable only at another pressure or temperature. The main method, r²SCAN, relaxed it at 0 K within its space group, and searched its primitive cell for a lower electronic or magnetic state. Its Fermi surface is in r²SCAN, PBEsol, LAK (the meta-GGA of Lebeda, Aschebrock and Kümmel), HSE06 and r²SCAN with spin–orbit coupling, all from that structure and any moments, with no further search. Spin–orbit coupling is left out unless it's named. The interpolated bands were cut into sheets at a row of energies, for a thermal mean at 295 K, and Chambers's formula was summed over the electrons' semiclassical orbits on them, without magnetic breakdown. Except in any section on phonons, the scattering isn't calculated. Every state is assumed to have either the same mean free path λ or the same relaxation time, whose size then cancels from the weak-field Hall coefficient. In r²SCAN, PBEsol, LAK, HSE06 and r²SCAN with spin–orbit coupling the sheets are the program's coarser ones, since the run with the usual ones failed. The Hall tensors for assumed scattering in r²SCAN, PBEsol, LAK, HSE06 and r²SCAN with spin–orbit coupling, at 295 K, and any bands' parts of them, come instead from further runs, in which our own code summed the weak-field limit of Chambers's formula over the sheets' triangles, with no orbits. Those sheets were cut at the usual accuracy, though in PBEsol, LAK, HSE06 and r²SCAN with spin–orbit coupling without the program's optional refinement.", "definitions": "The Hall tensor R is that of E = (R B) × J, and is negative for electrons. Its mean is a third of its trace. The Hall density is 1/|eR|, from that mean, and counts the carriers only for a single round pocket. ρλ is the resistivity times an equal path, and its mean is that of the mean conductivity. The Hall mobility is the size of the mean R over the mean resistivity, so in an anisotropic metal it mixes directions. It's left out where the anisotropy is extreme, or puts it above the mobility for every choice of axes. The ballistic conductance is per area of the named plane. x lies along a, y in the plane of a and b, and z at right angles to both.", "tests": "Our tests, as shares of a Hall tensor's largest component (or of 0.5e-10 m³/C, if that is more), for assumed scattering: in the main method, finer meshes and sheets moved about 4,000 metals' tensors at 0 K by a median 0.3%, about one in 100 by over 10%, and the worst by 56%. Our own sum over the triangles stands in for the orbits where the usual sheets failed, where ρλ differs over tenfold between directions, or where the tensors at 0 and 295 K lie very far apart. In PBEsol, VASP with BoltzTraP2 repeated 131 cells of up to 8 atoms within a median 2.5% for equal paths and 5% for equal times, though a tenth were over about 20% off, and the worst 73%. The finer settings moved the mean transverse magnetoresistance at 100 T nm by a median 0.3% of itself and up to 20%, where it's over 0.001%. HSE06's k-mesh is twice as coarse as the others', and neither it nor the phonons' meshes were tested.", "lab_check": "Our Hall coefficients missed their lab check, which was fixed beforehand for equal paths. In 15 nonmagnetic compounds at room temperature, two of them silicides and none an aluminide, the main method's differed from the measured ones by a median 59%, with one sign wrong, and 5 of 14 elements' signs were wrong too. For equal times the compounds' differed by 57%, with no sign wrong. With the phonons' own scattering they differed by 39%, with no sign wrong, in the 14 that gave a value. Most of the measurements are of films or were read off figures, and three doubtful ones were left out. Other studies of three of our worst misses, which we looked for only afterwards, differ from those used by up to tenfold and lie nearer to ours, so these figures may overstate our errors up to twofold.", "doubts": ["Some of these results are doubtful; see the notes after them."], "with_the_phonons'_scattering": "Its phonons weren't calculated, so its stability is unchecked too.", "Hall_coefficient_at_295_K_for_assumed_scattering_1e-10_m3_C": {"r²SCAN": {"equal_mean_free_paths": {"field along a": -23.3, "field along b": 4.88, "field along c": 4.33, "mean": -4.68}, "equal_relaxation_times": {"field along a": -19.9, "field along b": 4.81, "field along c": 3.17, "mean": -3.98}}, "PBEsol": {"equal_mean_free_paths": {"field along a": -23.2, "field along b": 5.28, "field along c": 3.18, "mean": -4.91}, "equal_relaxation_times": {"field along a": -20.4, "field along b": 5.06, "field along c": 2.5, "mean": -4.26}}, "LAK": {"equal_mean_free_paths": {"field along a": -24.2, "field along b": 4.75, "field along c": 3.96, "mean": -5.17}, "equal_relaxation_times": {"field along a": -20.6, "field along b": 4.85, "field along c": 3.2, "mean": -4.2}}, "HSE06": {"equal_mean_free_paths": {"field along a": -20.9, "field along b": 4.79, "field along c": 4.65, "mean": -3.8}, "equal_relaxation_times": {"field along a": -18.9, "field along b": 4.57, "field along c": 3.87, "mean": -3.49}}, "r²SCAN with spin–orbit coupling": {"equal_mean_free_paths": {"field along a": -24.0, "field along b": 5.49, "field along c": 4.95, "mean": -4.53}, "equal_relaxation_times": {"field along a": -22.2, "field along b": 5.65, "field along c": 4.39, "mean": -4.04}}}, "its_mean_for_equal_paths": {"sign": "All 5 methods with a value have it negative, though they share that assumption.", "range_across_methods_1e-10_m3_C": 1.37, "as_percent_of_their_mean_size": 30.0}, "from_that_mean": {"r²SCAN": {"sign": "as of electrons", "Hall_density_1e22_per_cm3": 1.33, "Hall_density_per_atom": 0.253, "Hall_mobility_for_each_nm_of_path_cm2_V_s": 1.81}, "PBEsol": {"sign": "as of electrons", "Hall_density_1e22_per_cm3": 1.27, "Hall_density_per_atom": 0.241, "Hall_mobility_for_each_nm_of_path_cm2_V_s": 1.94}, "LAK": {"sign": "as of electrons", "Hall_density_1e22_per_cm3": 1.21, "Hall_density_per_atom": 0.229, "Hall_mobility_for_each_nm_of_path_cm2_V_s": 2.0}, "HSE06": {"sign": "as of electrons", "Hall_density_1e22_per_cm3": 1.64, "Hall_density_per_atom": 0.311, "Hall_mobility_for_each_nm_of_path_cm2_V_s": 1.46}, "r²SCAN with spin–orbit coupling": {"sign": "as of electrons", "Hall_density_1e22_per_cm3": 1.38, "Hall_density_per_atom": 0.261, "Hall_mobility_for_each_nm_of_path_cm2_V_s": 1.68}}, "by_band_in_r²SCAN_for_equal_paths": {"about": "The bands near the Fermi level, upwards in energy, but for those with next to no part. Two that a screw axis sticks together on a face of the zone count as one.", "bands": [{"percent_of_the_conductivity": 0.2, "part_of_the_mean_Hall_coefficient_1e-10_m3_C": 0.339}, {"percent_of_the_conductivity": 36.6, "part_of_the_mean_Hall_coefficient_1e-10_m3_C": -2.95}, {"percent_of_the_conductivity": 21.1, "part_of_the_mean_Hall_coefficient_1e-10_m3_C": -1.26}, {"percent_of_the_conductivity": 21.7, "part_of_the_mean_Hall_coefficient_1e-10_m3_C": 0.093}, {"percent_of_the_conductivity": 19.7, "part_of_the_mean_Hall_coefficient_1e-10_m3_C": -0.135}, {"percent_of_the_conductivity": 0.8, "part_of_the_mean_Hall_coefficient_1e-10_m3_C": -0.768}]}, "magnetoresistance": {"about": "The rise of the resistivity in a field, in % and to no finer than 0.001, for equal paths. It depends only on the field times the path. A mean is over fields and currents along x, y and z. These values have no lab check.", "transverse_mean": {"r²SCAN": {"100 T nm": 2.2, "1000 T nm": 48.0}, "PBEsol": {"100 T nm": 2.5, "1000 T nm": 55.0}, "LAK": {"100 T nm": 2.3, "1000 T nm": 49.0}, "HSE06": {"100 T nm": 2.1, "1000 T nm": 47.0}, "r²SCAN with spin–orbit coupling": {"100 T nm": 1.7, "1000 T nm": 44.0}}, "longitudinal_mean": {"r²SCAN": {"100 T nm": 0.94, "1000 T nm": 19.0}, "PBEsol": {"100 T nm": 1.1, "1000 T nm": 21.0}, "LAK": {"100 T nm": 0.94, "1000 T nm": 19.0}, "HSE06": {"100 T nm": 0.89, "1000 T nm": 17.0}, "r²SCAN with spin–orbit coupling": {"100 T nm": 0.61, "1000 T nm": 17.0}}, "in_r²SCAN_at_100_T_nm": {"field along x": {"current along x": 0.16, "current along y": 2.0, "current along z": 3.0}, "field along y": {"current along x": 0.32, "current along y": 1.3, "current along z": 4.0}, "field along z": {"current along x": 0.27, "current along y": 3.8, "current along z": 1.3}}}, "Fermi_surface": {"r²SCAN": {"rho_lambda_1e-16_ohm_m2": {"along a": 13.4, "along b": 52.2, "along c": 44.9, "mean": 25.8}, "mean_speed_1e5_m_s": 5.63, "ballistic_conductance_1e15_S_m2": {"(001)": 0.186, "(100)": 0.423, "(010)": 0.18, "(110)": 0.399, "(101)": 0.419, "(011)": 0.184, "(111)": 0.393}}, "PBEsol": {"rho_lambda_1e-16_ohm_m2": {"along a": 13.4, "along b": 44.7, "along c": 46.8, "mean": 25.3}, "mean_speed_1e5_m_s": 5.2, "ballistic_conductance_1e15_S_m2": {"(001)": 0.187, "(100)": 0.429, "(010)": 0.2, "(110)": 0.406, "(101)": 0.423, "(011)": 0.199, "(111)": 0.399}}, "LAK": {"rho_lambda_1e-16_ohm_m2": {"along a": 13.4, "along b": 51.1, "along c": 45.0, "mean": 25.8}, "mean_speed_1e5_m_s": 5.65, "ballistic_conductance_1e15_S_m2": {"(001)": 0.186, "(100)": 0.423, "(010)": 0.182, "(110)": 0.399, "(101)": 0.419, "(011)": 0.186, "(111)": 0.394}}, "HSE06": {"rho_lambda_1e-16_ohm_m2": {"along a": 13.4, "along b": 55.8, "along c": 44.8, "mean": 26.1}, "mean_speed_1e5_m_s": 6.44, "ballistic_conductance_1e15_S_m2": {"(001)": 0.186, "(100)": 0.422, "(010)": 0.175, "(110)": 0.396, "(101)": 0.418, "(011)": 0.182, "(111)": 0.391}}, "r²SCAN with spin–orbit coupling": {"rho_lambda_1e-16_ohm_m2": {"along a": 13.3, "along b": 61.5, "along c": 49.8, "mean": 27.0}, "mean_speed_1e5_m_s": 5.01, "ballistic_conductance_1e15_S_m2": {"(001)": 0.168, "(100)": 0.418, "(010)": 0.161, "(110)": 0.392, "(101)": 0.413, "(011)": 0.165, "(111)": 0.386}}}, "at_0_K": {"Hall_coefficient_1e-10_m3_C": {"r²SCAN": {"equal_mean_free_paths": {"field along a": -24.5, "field along b": 3.84, "field along c": 5.1, "mean": -5.19}, "equal_relaxation_times": {"field along a": -20.4, "field along b": 4.36, "field along c": 3.22, "mean": -4.28}}}, "largest_change_of_a_component_with_finer_meshes_and_sheets_in_r²SCAN": {"equal_mean_free_paths": {"1e-10_m3_C": 0.043, "percent_of_the_largest_component": 0.2}, "equal_relaxation_times": {"1e-10_m3_C": 0.029, "percent_of_the_largest_component": 0.1}}}, "copper_calculated_likewise": {"Hall_coefficient_at_295_K_1e-10_m3_C": {"with_the_phonons'_scattering": {"r²SCAN": -0.399, "PBEsol": -0.389, "RPBE": -0.477}, "equal_mean_free_paths": {"r²SCAN": -0.357, "PBEsol": -0.358, "LAK": -0.35, "HSE06": -0.375}, "equal_relaxation_times": {"r²SCAN": -0.452, "PBEsol": -0.453, "LAK": -0.444, "HSE06": -0.472}}, "transverse_magnetoresistance_at_100_T_nm_percent": {"r²SCAN": 0.027, "PBEsol": 0.027, "LAK": 0.027, "HSE06": 0.028}}, "structure_in_r²SCAN": {"conventional_cell": {"lengths_A": [4.2703, 8.836, 16.0648], "angles_deg": [90.0, 90.0, 90.0]}, "primitive_vectors_A": [[-2.1351, 4.418, 8.0324], [2.1351, -4.418, 8.0324], [2.1351, 4.418, -8.0324]], "fractional_sites": [["Y", 0.24, 0.0, 0.24], ["Y", 0.76, 0.0, 0.76], ["Y", 0.2058, 0.2058, 0.0], ["Y", 0.7942, 0.7942, 0.0], ["Ir", 0.6031, 0.3545, 0.2486], ["Ir", 0.1058, 0.3545, 0.7514], ["Ir", 0.8942, 0.6455, 0.2486], ["Ir", 0.3969, 0.6455, 0.7514], ["Ge", 0.4224, 0.4224, 0.0], ["Ge", 0.5776, 0.5776, 0.0], ["Ge", 0.0768, 0.5768, 0.5], ["Ge", 0.9232, 0.4232, 0.5], ["Ge", 0.5471, 0.2008, 0.3463], ["Ge", 0.8545, 0.2008, 0.6537], ["Ge", 0.1455, 0.7992, 0.3463], ["Ge", 0.4529, 0.7992, 0.6537]]}, "notes_on_the_results": {"doubts": ["In HSE06 the program warned of a possible lower state, with a gap or unpaired spins, though true metals can get that warning too. None was searched for.", "In r²SCAN its ρλ differs 3.9-fold between directions, so a polycrystal's Hall coefficient can lie far from this mean."]}, "run_times": ["relaxation of the crystal in our DFT code, with no result as it ran out of memory: 785 s on 32 vCPUs (Intel Xeon).", "r²SCAN relaxation of the crystal, with a search for lower electronic states, in our DFT code (16 atoms): 308 s on one H100.", "r²SCAN Fermi sheets at 295 K, with their orbits in a magnetic field, in our DFT code, in which at least one calculation stopped for want of memory: 442 s on 16 vCPUs (Intel Xeon).", "r²SCAN Fermi sheets at 295 K, with their orbits in a magnetic field, in our DFT code (16 atoms): 152 s on 16 vCPUs (AMD EPYC).", "r²SCAN Fermi sheets at 0 K, with their orbits in a magnetic field, in our DFT code, 2 runs (16 atoms): 210 to 772 s each on 16 vCPUs (Intel Xeon).", "PBEsol Fermi sheets at 295 K, with their orbits in a magnetic field, in our DFT code, in which at least one calculation stopped for want of memory: 290 s on 16 vCPUs (AMD EPYC).", "PBEsol Fermi sheets at 295 K, with their orbits in a magnetic field, in our DFT code (16 atoms): 212 s on 16 vCPUs (Intel Xeon).", "LAK Fermi sheets at 295 K, with their orbits in a magnetic field, in our DFT code, in which at least one calculation stopped for want of memory: 308 s on 16 vCPUs (Intel Xeon).", "LAK Fermi sheets at 295 K, with their orbits in a magnetic field, in our DFT code (16 atoms): 165 s on 16 vCPUs (Intel Xeon).", "HSE06 Fermi sheets at 295 K, with their orbits in a magnetic field, in our DFT code, in which at least one calculation stopped for want of memory: 571 s on 16 vCPUs (AMD EPYC).", "HSE06 Fermi sheets at 295 K, with their orbits in a magnetic field, in our DFT code (16 atoms): 303 s on 16 vCPUs (AMD EPYC 9755).", "r²SCAN with spin–orbit coupling Fermi sheets at 295 K, with their orbits in a magnetic field, in our DFT code, in which at least one calculation stopped for want of memory, 2 runs: 494 to 839 s each on 16 vCPUs (Intel Xeon).", "r²SCAN with spin–orbit coupling Fermi sheets at 295 K, with their orbits in a magnetic field, in our DFT code (16 atoms): 264 s on 32 vCPUs (Intel Xeon).", "r²SCAN Fermi sheets at 295 K, for the sum over their triangles, in our DFT code (16 atoms): 770 s on 16 vCPUs (AMD EPYC).", "PBEsol Fermi sheets at 295 K, for the sum over their triangles, in our DFT code (16 atoms): 264 s on 16 vCPUs (Intel Xeon).", "LAK Fermi sheets at 295 K, for the sum over their triangles, in our DFT code (16 atoms): 279 s on 16 vCPUs (AMD EPYC).", "HSE06 Fermi sheets at 295 K, for the sum over their triangles, in our DFT code (16 atoms): 747 s on 16 vCPUs (Intel Xeon).", "r²SCAN with spin–orbit coupling Fermi sheets at 295 K, for the sum over their triangles, in our DFT code, in which at least one calculation stopped for want of memory: 1,483 s on 16 vCPUs (Intel Xeon).", "r²SCAN with spin–orbit coupling Fermi sheets at 295 K, for the sum over their triangles, in our DFT code (16 atoms): 374 s on 32 vCPUs (AMD EPYC)."]}